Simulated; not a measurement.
{"defect": "Al in place of Hf", "place": "9.1 Å from the electrode's outer plane at interface 2, in the amorphous HfO₂", "stack": "amorphous HfO₂ between Ti₃AlC(001) electrodes", "series": ["Al in place of the oxide's cation, in a stack of amorphous HfO₂ between Ti₃AlC(001) electrodes, by its depth", "Impurities in place of the oxide's cation in the middle of the oxide, in a stack of amorphous HfO₂ between Ti₃AlC(001) electrodes, by the element", "Al in place of the oxide's cation in the middle of the oxide, for amorphous HfO₂ between electrodes, by the electrode"], "model": "The clean cell has 285 atoms and an area of 139 Å², with sides of 11.8 and 11.8 Å. It repeats the electrode and the oxide with no vacuum, so it's a shorted capacitor with two interfaces, whose outer planes of metal are 18.5 Å apart. The electrode is 5 atomic planes of cubic antiperovskite Ti₃AlC(001), ending in its planes of Ti and Al, as a stand-in for TiAlC. It has r²SCAN's lattice. The oxide has its exact formula, with no further oxygen for the electrode. So thin a glass lies partly in layers along the electrodes. The learned potential PET-MAD melted the oxide and cooled it over 19 ps to its bulk's density, with springs that kept the electrode whole and the layers from mixing. r²SCAN took the lowest of 3 such stacks, tried 14 local disturbances on it (none of the last round lowered it by over 0.06 eV), and relaxed its atoms and period. It is one model, and a real interface has many structures. A barrier comes from a straight line through the oxide's inner potentials, extended towards the metal, though in a glass they can bend. ", "method": "Plane-wave PAW DFT, with waves that fade out about a cutoff of 510 eV and end at 561, a shifted 2×2×1 k-mesh and 0.2 eV of Gaussian smearing, extrapolated to none. The meta-GGA r²SCAN and the screened hybrid HSE06 each relaxed all the atoms, and the meta-GGA LAK is a single point on r²SCAN's structures. Each functional's last run had a search for lower electronic states, and a free spin unless a note says otherwise. A hybrid gives the oxide the widest gap of these, and is the least suited to the metal. The learned potential PET-MAD relaxed 14 starts at this site. r²SCAN relaxed 3 of the resulting forms, and then the lowest with its ions moved as for a higher and a lower charge. HSE06 began from r²SCAN's lowest, from any near rival of another charge, and with those moves if a level lay near the Fermi level. Before r²SCAN's lowest form was chosen, another learned potential relaxed 64 distortions of the best so far, and r²SCAN relaxed 1 of the new forms that it gave. The lattice is the clean stack's. Every formation energy includes r²SCAN's step to a 4×4×1 mesh, which is +0.00 eV. The oxide's band edges are its bulk's in the same functional, lined up by the potential at its inner atoms. A glass's lie in the tails of its bands. The cell is neutral, so any charge on the defect comes from the electrodes, whose Fermi level sets it. Every value is for this cell's 7.2 × 10¹³ defects per cm², with no correction to a lone defect. Inside the oxide that density favours smaller charges, lowers a positive defect's levels and raises a negative one's. No value has vibrations or temperature.", "known_errors": "Against 10 measured barriers for electrons, in stacks with stoichiometric interfaces, HSE06 was 1.34 eV off on average (42% of their size), mostly too low. That failed our check, as it did no better between like cases than predicting no change. Against 8 measured barriers for electrons, in stacks with oxidised interfaces, HSE06 was 0.80 eV off on average (25% of their size), mostly too low. That failed our check, as it did no better between like cases than predicting no change. A defect's shift of the barrier had the measured sign in 9 of 9 cases in HSE06, as a median over sites, though 7 of those medians were under 0.1 eV. No formation energy or size of a shift was checked. Where this model's barriers differ from a real gate's, a defect inside the oxide can take another charge there, and its energy differs by about its charge times that. In r²SCAN, doubling the cell's area (at one k-point) lowered the formation energies of charged defects inside the oxide by 0.07 to 0.21 eV in HfO₂ (four cases, averaging 3.5% of their mean size) and by 0.4 to 0.5 eV in SiO₂ (three, 23%). It moved two in amorphous Al₂O₃ by −0.1 and +0.7 eV, the second of which had rebuilt the small cell's glass, and two at an interface by up to 0.06 eV. A harder search, from other random starts, agreed within 0.02 eV in 22 of 23 sampled cases, and lowered one O vacancy in a glass by 1.4 eV (23%). Both used only PET-MAD. Further starts from another learned potential lowered 5 of 50 cases by over 0.1 eV, by a median of 0.4 eV (19%) and up to 4.8, and the method says whether this case had those. No search annealed, so a lower form can still be missed, above all in a glass.", "notes": ["In r²SCAN the oxide's inner atoms hold a little charge at the Fermi level, in the tails of the electrode's states or in states of their own.", "With a free spin HSE06 makes a false magnet of this electrode (0.10 μB on its average atom), so its values here have no spin.", "In LAK the spins of far atoms differ from the clean stack's, which adds noise to that energy."], "conventions": "A formation energy exchanges atoms with fcc Al and hcp Hf. A solid element has its r²SCAN structure and no spin, and a hybrid's energy for a metal is a doubtful zero. Edges and peaks count from the Fermi level, and the near atoms' places from the defect, with z rising through the oxide from interface 1 to 2. The barrier runs from the Fermi level to the oxide's conduction edge, and HSE06's is for its own relaxed stack. The bands' shift fades towards a far electrode because the two are shorted. A peak is one in the density of Kohn–Sham states on the oxide's atoms near the defect, between −5 and +2.8 eV, and isn't a charge transition level. An orbital of both spins that lay wholly on those atoms would count as two states. The defect's charge state counts from the clean site, and is inferred from the count of electrons, the spin and the electrode's gain of Bader electrons, where those agree. Other charge states are given if they were found within 0.7 eV in r²SCAN, or 0.35 in HSE06. The electrode's gain is a tenth to four fifths of the charge, since the oxide's polarisation offsets part of it, and its outer layer can take part.", "the_site_in_the_clean_stack_in_r²SCAN": [{"atom": "Hf141", "bonds_angstrom": ["O 2.03", "O 2.05", "O 2.06", "O 2.09", "O 2.11", "O 2.12", "O 2.64"], "bader_charge": 2.67}], "formation_energy_eV": {"HSE06": 0.83, "LAK": 0.49, "r²SCAN": 0.77}, "inferred_charge_state": {"HSE06": "−1", "LAK": "−1", "r²SCAN": "−1"}, "electron_barrier_of_the_clean_interface_eV": {"HSE06": 0.93, "LAK": 0.63, "r²SCAN": 0.61}, "agreement_of_the_functionals": {"formation_energy": "the same sign in all, with a spread of 0.34 eV, or 49% of its mean size"}, "relaxed_structure": {"HSE06": {"bonds_angstrom": {"Al286": {"O189": 1.82, "O278": 1.83, "O282": 1.83, "O169": 1.87, "O176": 1.91}}, "new_bonds_between_host_atoms_angstrom": {"O226–Hf274": 2.09}, "broken_bonds_angstrom": {"O189–Hf206": 2.88, "O225–Hf274": 3.03}, "largest_move_of_a_host_atom_angstrom": {"within 5 Å": 0.93, "beyond": 0.34}, "near_atoms_angstrom": {"Al286": [0.0, 0.0, 0.0], "O189": [0.24, -1.07, -1.45], "O278": [0.73, 0.25, 1.65], "O282": [1.06, 1.4, -0.52], "O169": [-1.58, 0.63, -0.77], "O176": [-1.12, -1.14, 1.04], "O126": [-0.98, 2.69, 0.71], "Hf193": [-1.04, 0.32, -2.77], "O226": [2.87, -0.95, -0.51], "O161": [0.85, -2.95, 0.48], "Hf261": [-0.52, -0.63, 3.04], "Hf99": [-3.11, -0.27, 0.83], "O105": [-2.06, 0.66, 2.56], "Hf256": [2.56, 1.13, -1.86], "Hf216": [1.76, -2.51, -1.39], "Hf196": [1.0, 3.22, 0.51], "O257": [1.05, 0.85, -3.21]}}, "r²SCAN": {"bonds_angstrom": {"Al286": {"O278": 1.82, "O189": 1.82, "O282": 1.83, "O169": 1.87, "O176": 1.9}}, "new_bonds_between_host_atoms_angstrom": {"O226–Hf274": 2.11}, "broken_bonds_angstrom": {"Hf130–O248": 3.14, "O189–Hf206": 2.84, "O225–Hf274": 3.04}, "largest_move_of_a_host_atom_angstrom": {"within 5 Å": 0.9, "beyond": 0.22}}}, "other_minima_without_the_electronic_search": {"r²SCAN": [{"eV_higher": 0.11, "bonded_to": "six O"}, {"eV_higher": 0.19, "bonded_to": "five O"}]}, "electrons": {"HSE06": {"oxide_edges_nearest_the_defect_in_the_clean_stack_eV": {"valence": -4.48, "conduction": 1.08}, "those_edges_as_the_layer_of_defects_shifts_them_eV": {"valence": -4.28, "conduction": 1.28}, "peaks_that_it_adds_in_that_gap": [{"eV": -3.97, "state": "filled", "states_on_the_near_atoms": 0.8, "mostly_on": ["O226"]}], "bader_electrons_gained_by_the_electrode": -0.14, "bader_charges": {"Al286": 2.58, "O189": -1.51, "O278": -1.47, "O282": -1.46, "O169": -1.47, "O176": -1.46}, "their_changes_from_the_clean_stack": {"O189": -0.12, "O278": -0.1, "O282": -0.12, "O169": -0.11, "O176": -0.07}, "shift_of_the_oxide's_bands_eV_by_distance_from_that_interface": {"4 Å": 0.1, "6 Å": 0.18, "10 Å": 0.2, "13 Å": 0.11, "15 Å": 0.08}}, "LAK": {"oxide_edges_nearest_the_defect_in_the_clean_stack_eV": {"valence": -3.8, "conduction": 0.78}, "those_edges_as_the_layer_of_defects_shifts_them_eV": {"valence": -3.59, "conduction": 1.0}, "peaks_that_it_adds_in_that_gap": [{"eV": -3.31, "state": "filled", "states_on_the_near_atoms": 1.0, "mostly_on": ["O226"]}], "bader_electrons_gained_by_the_electrode": -0.15, "bader_charges": {"Al286": 2.6, "O278": -1.48, "O189": -1.51, "O282": -1.47, "O169": -1.47, "O176": -1.46}, "their_changes_from_the_clean_stack": {"O278": -0.11, "O189": -0.12, "O282": -0.12, "O169": -0.1, "O176": -0.07}, "spin_on_the_near_atoms_muB": 0.0, "shift_of_the_oxide's_bands_eV_by_distance_from_that_interface": {"4 Å": 0.11, "6 Å": 0.19, "10 Å": 0.22, "13 Å": 0.12, "15 Å": 0.08}}, "r²SCAN": {"oxide_edges_nearest_the_defect_in_the_clean_stack_eV": {"valence": -3.69, "conduction": 0.75}, "those_edges_as_the_layer_of_defects_shifts_them_eV": {"valence": -3.49, "conduction": 0.96}, "peaks_that_it_adds_in_that_gap": [{"eV": -3.22, "state": "filled", "states_on_the_near_atoms": 1.0, "mostly_on": ["O226"]}], "bader_electrons_gained_by_the_electrode": -0.13, "bader_charges": {"Al286": 2.59, "O278": -1.46, "O189": -1.49, "O282": -1.45, "O169": -1.45, "O176": -1.44}, "their_changes_from_the_clean_stack": {"O278": -0.11, "O189": -0.13, "O282": -0.13, "O169": -0.11, "O176": -0.08}, "spin_on_the_near_atoms_muB": 0.0, "shift_of_the_oxide's_bands_eV_by_distance_from_that_interface": {"4 Å": 0.1, "6 Å": 0.17, "10 Å": 0.21, "13 Å": 0.11, "15 Å": 0.07}}}, "run_times": ["search of the defect's forms with the learned potential PET-MAD (285 atoms): 247 s on 16 vCPUs (Intel Xeon).", "relaxation with r²SCAN (285 atoms): 162 s on 16 vCPUs (AMD EPYC).", "single point with r²SCAN, 3 runs (285 atoms): 2,310 to 6,566 s each on 32 vCPUs (AMD EPYC, Intel Xeon).", "relaxation with r²SCAN, 7 runs (285 atoms): 1,094 to 4,034 s each on 32 vCPUs (AMD EPYC, AMD EPYC 9755, Intel Xeon).", "relaxations with a learned potential, and not DFT (285 atoms): 8 s on one shared H100.", "single point with r²SCAN (285 atoms): 148 s on one H200.", "single point with r²SCAN (285 atoms): 148 s on one H100.", "single point with HSE06, 3 runs (285 atoms): 104 to 978 s each on one H200.", "relaxation with HSE06 (285 atoms): 56 s on one H200.", "relaxation with HSE06, 2 runs (285 atoms): 48 to 62 s each on one H100.", "single point with HSE06 (285 atoms): 116 s on one H100.", "single point with LAK (285 atoms): 3,416 s on 32 vCPUs (AMD EPYC).", "single point with LAK (285 atoms): 187 s on one H100."]}